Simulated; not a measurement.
{"formula": "YSc3O", "space_group": "P2_1/c", "property": "magnetic moments under pressure", "method": {"name": "r²SCAN, from cells of slightly less and more volume with the shape and atoms relaxed, at 0 K", "program": "dft", "known_error": "In our tests of r²SCAN on three strongly magnetic metals, the net moment's fall with pressure was within 12% of the measured one in two of them, but three times too small in YFe₂, and in 29 crystals whose d ln m/d ln V was 1 or more, another meta-GGA found no magnetic order in half, and typically differed by a factor of two in the rest."}, "caution": "The crystal's structure or ground state is in some doubt; see the notes after the results.", "structure": {"cell": {"a": 8.691, "b": 5.747, "c": 8.462, "beta": 101.63}, "sites": [["Y", "4e", 0.0639, 0.1052, 0.1906], ["Sc", "4e", 0.2096, 0.5913, 0.0672], ["Sc", "4e", 0.3348, 0.0726, 0.9446], ["Sc", "4e", 0.4458, 0.5846, 0.8158], ["O", "4e", 0.4395, 0.7435, 0.0596]], "relaxed_in": "r²SCAN", "starting_structure": "a calculated one from the Alexandria database"}, "values": {"log_moment_slope_with_log_volume": -0.69, "hydrostatic_bulk_modulus_GPa": 67.7}, "ground_state": {"method": "r²SCAN", "program": "dft", "energy_above_hull_meV_per_atom": 79, "magnetic_order": "antiferromagnetic"}, "notes_on_the_results": {"notes": ["With 2% less and more volume (steps of 0.02 in ln V), and the shape and atoms relaxed, in the same magnetic order, the pressure changes by +1.41 and −1.30 GPa, which is a bulk modulus of 67.7 GPa. Each 1% of volume changes a by 0.37%, b by 0.33% and c by 0.30%, and the angles too.", "The integral of the spin density's size, which is 0.34 μB per atom, changes by +1.34% when squeezed and by −1.42% when stretched, so d ln m/d ln V is −0.69.", "The remaining notes are on the crystal's structure and ground state.", "DFT often gives a metal weak moments that the real one lacks, so this one's may not be real."]}, "run_times": {"this_property": ["r²SCAN relaxation in a fixed cell, 7 runs (40 atoms, 120 k-points, spin-polarised): from 2.8 min (2 steps) to 5.0 min (5 steps) on 16 vCPUs (AMD EPYC), summing to 27 min."]}}